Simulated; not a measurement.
{"material": "amorphous Al₀.₆Si₀.₄O₁.₇ on SiGe", "family": "amorphous insulators on silicon, germanium and other cubic channels", "design": {"channel": "SiGe", "host": "Al", "guest": "Si", "share": 0.4, "nitrogen": 0}, "what": "one periodic stack of amorphous Al₀.₆Si₀.₄O₁.₇ and SiGe(001), with two interfaces", "formula": "Al30Ge44O101Si64", "method": "A stack is periodic, with two abrupt interfaces on SiGe(001), and has no native oxide, interlayer, hydrogen or fixed charge. The insulator has just enough extra anions to take the electrons of the faces' cut bonds. The channel is an unstrained, ordered cell of eight atoms, and not a random alloy. The insulator was melted and quenched between the faces by the learned potential PET-MAD, with every mass set to 25 u, under restraints that keep the channel whole, its back bonds free of anions, the anions apart and the film unpolarised. Then r²SCAN relaxed it for up to about eight steps at one k-point, with the channel's inner planes held, and lined up the two sides by the potentials at their atoms. The insulator's edges are medians over 6 cells of the glass alone, which PET-MAD quenched and r²SCAN relaxed. They are from PBE0 with 1/ε∞ of exact exchange, in one snapshot of PET-MAD's zero-point and 300 K vibrations. The channel's edges are HSE06's at r²SCAN's lattice, with the valence edge raised as spin–orbit coupling raises r²SCAN's. The code is our DFT code, but for the channel's lattice and spin–orbit shift and the glass's ε∞, which are VASP's.", "check_against_measurements": {"summary": "This method failed its check, against internal photoemission from one group on 12 channels and photoemission from seven groups on silicon. Between channels, a change in the insulator's conduction edge over the channel's valence edge was 0.68 eV off (root mean square), where 0.5 was allowed and predicting no change gives 0.70. A change of insulator was 0.69 eV off for electrons, against 0.64, and 0.87 for holes, against 0.92. Without silica, both were about twice as far off as predicting no change. Against internal photoemission, the conduction edges of insulators other than silica lay 0.5 eV too low on silicon, on average, and 0.5 eV too high on germanium. Barriers for holes were 0.7 eV too high on average, and Al₂O₃'s and HfO₂'s on silicon 0.9 to 2.3 eV too high. Nine of the alloy channels weren't compared, SiGe among them. The channel's gap, which the barrier for electrons subtracts, is unchecked, as are the density, the permittivity and the bonds.", "properties": {}}, "caveats": ["The potential feels no long-range field, and it sets where the ions near the interface end up, and so the interface's dipole. Melting eight pairs again in r²SCAN moved their mean barriers by up to 0.7 eV, and the standard errors leave that out.", "A stack has a gap if r²SCAN gives it over 0.3 eV at its one k-point. The others are averaged in, and the mean is unsound if they are the majority.", "By our own rule, a cell is partly crystallised if its cations' strongest Bragg peak is over half a perfect crystal's. Glassy ones have 0.15 to 0.4 of it, and some lie between.", "The hybrid's gaps of these glasses can miss those of real films by about 2 eV either way. Silica's is 9.9 eV against a measured 8.9 (Afanas'ev and Stesmans, 2000)."], "this_stack": {"electron_barrier_ev": 3.019, "hole_barrier_ev": 4.24, "r2scan_gap_at_one_k_point_ev": 1.008}, "mean_of_all_stacks": {"electron_barrier_ev": 3.029, "hole_barrier_ev": 4.23, "percent_with_a_gap": 80.0}, "partly_crystallised": false, "strongest_bragg_peak_of_the_cations": 0.197, "mean_atom_of_the_channel_faces": {"bonds_to_insulator_anions": 2.0, "bonds_to_insulator_cations": 0.062, "bonds_along_the_face": 0.0, "share_with_under_four_bonds": 0.0}, "largest_force_left_ev_angstrom": 0.036, "quench_ps": 13.8, "structure_from_learned_potential": {"lattice_angstrom": [[11.106, 0.0, 0.0], [0.0, 11.106, 0.0], [0.0, 0.0, 32.76]], "sites_fractional": [["Si", 0.9855, 0.9824, 0.4195], ["Ge", 0.2824, 0.2774, 0.4228], ["Si", 0.0173, 0.5166, 0.4314], ["Ge", 0.2265, 0.7239, 0.4229], ["Si", 0.5263, 0.0265, 0.4277], ["Ge", 0.7256, 0.2439, 0.4239], ["Si", 0.4782, 0.4924, 0.4261], ["Ge", 0.768, 0.7804, 0.4182], ["Si", 0.1195, 0.3796, 0.3854], ["Ge", 0.3881, 0.1265, 0.3822], ["Si", 0.1167, 0.8671, 0.3798], ["Ge", 0.3746, 0.6211, 0.3805], ["Si", 0.6116, 0.3815, 0.3821], ["Ge", 0.8766, 0.1312, 0.3827], ["Si", 0.6164, 0.887, 0.3808], ["Ge", 0.8846, 0.6206, 0.3838], ["Si", 0.0051, 0.2521, 0.3409], ["Ge", 0.248, 0.0012, 0.3412], ["Si", 1.0, 0.7451, 0.3379], ["Ge", 0.2435, 0.4986, 0.3393], ["Si", 0.5042, 0.2514, 0.3382], ["Ge", 0.7487, 0.0054, 0.339], ["Si", 0.5015, 0.7499, 0.3401], ["Ge", 0.7459, 0.5016, 0.3411], ["Si", 0.1223, 0.125, 0.2966], ["Ge", 0.3778, 0.375, 0.2966], ["Si", 0.1223, 0.625, 0.2966], ["Ge", 0.3778, 0.875, 0.2966], ["Si", 0.6223, 0.125, 0.2966], ["Ge", 0.8778, 0.375, 0.2966], ["Si", 0.6223, 0.625, 0.2966], ["Ge", 0.8778, 0.875, 0.2966], ["Si", 0.0027, 0.0, 0.2543], ["Ge", 0.2472, 0.25, 0.2543], ["Si", 0.0027, 0.5, 0.2543], ["Ge", 0.2472, 0.75, 0.2543], ["Si", 0.5027, 0.0, 0.2543], ["Ge", 0.7472, 0.25, 0.2543], ["Si", 0.5027, 0.5, 0.2543], ["Ge", 0.7472, 0.75, 0.2543], ["Si", 0.1223, 0.375, 0.2119], ["Ge", 0.3778, 0.125, 0.2119], ["Si", 0.1223, 0.875, 0.2119], ["Ge", 0.3778, 0.625, 0.2119], ["Si", 0.6223, 0.375, 0.2119], ["Ge", 0.8778, 0.125, 0.2119], ["Si", 0.6223, 0.875, 0.2119], ["Ge", 0.8778, 0.625, 0.2119], ["Si", 0.0027, 0.25, 0.1695], ["Ge", 0.2472, 0.0, 0.1695], ["Si", 0.0027, 0.75, 0.1695], ["Ge", 0.2472, 0.5, 0.1695], ["Si", 0.5027, 0.25, 0.1695], ["Ge", 0.7472, 0.0, 0.1695], ["Si", 0.5027, 0.75, 0.1695], ["Ge", 0.7472, 0.5, 0.1695], ["Si", 0.1223, 0.125, 0.1271], ["Ge", 0.3778, 0.375, 0.1271], ["Si", 0.1223, 0.625, 0.1271], ["Ge", 0.3778, 0.875, 0.1271], ["Si", 0.6223, 0.125, 0.1271], ["Ge", 0.8778, 0.375, 0.1271], ["Si", 0.6223, 0.625, 0.1271], ["Ge", 0.8778, 0.875, 0.1271], ["Si", 0.008, 0.9995, 0.0857], ["Ge", 0.2545, 0.2398, 0.0857], ["Si", 0.0038, 0.5049, 0.0869], ["Ge", 0.2513, 0.7434, 0.0835], ["Si", 0.5062, 0.9997, 0.0832], ["Ge", 0.7482, 0.2467, 0.0826], ["Si", 0.5073, 0.5015, 0.0848], ["Ge", 0.746, 0.748, 0.0839], ["Si", 0.13, 0.3764, 0.0504], ["Ge", 0.3817, 0.1209, 0.0395], ["Si", 0.1273, 0.8757, 0.0439], ["Ge", 0.3961, 0.6298, 0.0401], ["Si", 0.6231, 0.3807, 0.0408], ["Ge", 0.8908, 0.1227, 0.0422], ["Si", 0.6256, 0.8741, 0.0399], ["Ge", 0.8872, 0.6314, 0.0435], ["Si", 0.9985, 0.277, 0.0076], ["Ge", 0.269, 0.9711, 0.9973], ["Si", 0.9908, 0.7744, 0.0022], ["Ge", 0.2791, 0.4704, 0.0072], ["Si", 0.4885, 0.2673, 0.0005], ["Ge", 0.7817, 0.977, 0.0007], ["Si", 0.4933, 0.7722, 0.9937], ["Ge", 0.7835, 0.4843, 0.0017], ["O", 0.6291, 0.1225, 0.4405], ["O", 0.7559, 0.2644, 0.9204], ["O", 0.9575, 0.9687, 0.7372], ["Al", 0.296, 0.0436, 0.8393], ["Al", 0.3306, 0.2737, 0.6911], ["O", 0.5852, 0.1123, 0.8972], ["Si", 0.2069, 0.7619, 0.8531], ["O", 0.576, 0.2028, 0.9688], ["O", 0.9011, 0.1399, 0.5802], ["O", 0.7889, 0.9822, 0.5266], ["Al", 0.6927, 0.322, 0.7974], ["Si", 0.6087, 0.5777, 0.7641], ["Al", 0.4898, 0.9208, 0.6474], ["O", 0.9267, 0.6769, 0.5919], ["O", 0.7295, 0.2492, 0.6248], ["O", 0.5711, 0.8176, 0.695], ["Al", 0.3398, 0.3982, 0.9232], ["O", 0.3967, 0.5672, 0.6668], ["O", 0.2272, 0.5, 0.9558], ["O", 0.8872, 0.8637, 0.9851], ["O", 0.2419, 0.9075, 0.8645], ["O", 0.5778, 0.4443, 0.6161], ["O", 0.8312, 0.0894, 0.6869], ["O", 0.5267, 0.8371, 0.6059], ["Si", 0.8691, 0.5308, 0.911], ["O", 0.6859, 0.4886, 0.7974], ["O", 0.8205, 0.4469, 0.617], ["O", 0.4298, 0.9728, 0.748], ["O", 0.5693, 0.7355, 0.5306], ["O", 0.9478, 0.4606, 0.4698], ["O", 0.8231, 0.1074, 0.8655], ["O", 0.78, 0.5333, 0.9497], ["O", 0.8036, 0.8437, 0.6962], ["O", 0.0849, 0.2608, 0.9686], ["O", 0.8497, 0.8798, 0.8423], ["O", 0.4362, 0.1083, 0.8375], ["Al", 0.4661, 0.5487, 0.6214], ["O", 0.5308, 0.6777, 0.7878], ["Al", 0.6377, 0.6424, 0.4948], ["O", 0.3833, 0.8623, 0.9834], ["O", 0.8534, 0.637, 0.8089], ["O", 0.058, 0.7991, 0.6723], ["O", 0.1772, 0.9493, 0.7391], ["O", 0.7229, 0.6584, 0.6534], ["O", 0.2361, 0.9908, 0.5098], ["O", 0.742, 0.5323, 0.5041], ["O", 0.4382, 0.3024, 0.8901], ["Al", 0.0605, 0.1539, 0.5716], ["Si", 0.2622, 0.5208, 0.6787], ["O", 0.9908, 0.6891, 0.7404], ["Al", 0.7092, 0.1037, 0.6472], ["O", 0.5819, 0.0357, 0.673], ["O", 0.4451, 0.5108, 0.9134], ["O", 0.9332, 0.9143, 0.5862], ["O", 0.2046, 0.1276, 0.8725], ["Si", 0.0489, 0.6701, 0.6951], ["Al", 0.5338, 0.6419, 0.9074], ["O", 0.8628, 0.3581, 0.5395], ["Al", 0.1512, 0.0005, 0.9023], ["O", 0.1751, 0.0524, 0.5909], ["O", 0.1295, 0.8026, 0.5691], ["O", 0.3026, 0.7179, 0.8186], ["Al", 0.5149, 0.4378, 0.8671], ["Al", 0.8827, 0.3092, 0.5885], ["O", 0.6944, 0.3978, 0.6859], ["O", 0.8798, 0.8981, 0.4428], ["Al", 0.7618, 0.5536, 0.8436], ["Al", 0.1304, 0.2609, 0.8589], ["O", 0.7159, 0.6475, 0.7359], ["O", 0.0774, 0.0401, 0.4519], ["O", 0.0731, 0.7538, 0.8362], ["Si", 0.5835, 0.3575, 0.7156], ["Si", 0.9167, 0.0013, 0.8566], ["Al", 0.9802, 0.1725, 0.6941], ["Al", 0.8931, 0.5862, 0.7593], ["O", 0.8383, 0.4357, 0.8733], ["O", 0.2675, 0.4044, 0.7084], ["O", 0.4672, 0.9664, 0.4671], ["O", 0.0024, 0.9717, 0.8961], ["O", 0.5398, 0.5781, 0.4589], ["Al", 0.8622, 0.601, 0.6314], ["O", 0.3704, 0.8567, 0.5471], ["O", 0.0489, 0.2998, 0.5924], ["Si", 0.5124, 0.1946, 0.8658], ["Al", 0.2263, 0.077, 0.6432], ["O", 0.3789, 0.351, 0.9781], ["O", 0.3426, 0.9733, 0.649], ["O", 0.7253, 0.7638, 0.4713], ["Si", 0.9848, 0.7863, 0.5672], ["Si", 0.159, 0.1009, 0.4873], ["O", 0.2381, 0.0744, 0.7909], ["O", 0.2119, 0.6855, 0.8952], ["Al", 0.222, 0.9215, 0.5617], ["O", 0.2486, 0.235, 0.6451], ["O", 0.6381, 0.2748, 0.7518], ["Si", 0.6998, 0.7396, 0.6925], ["O", 0.0104, 0.0453, 0.8207], ["Al", 0.3566, 0.8909, 0.4929], ["O", 0.1956, 0.4784, 0.6369], ["Al", 0.0685, 0.0485, 0.7732], ["Si", 0.9676, 0.3108, 0.7826], ["Si", 0.2998, 0.0332, 0.7465], ["O", 0.554, 0.7104, 0.9549], ["O", 0.5985, 0.2986, 0.8414], ["O", 0.4855, 0.2888, 0.6893], ["O", 0.7037, 0.9899, 0.748], ["O", 0.8581, 0.6533, 0.8843], ["Si", 0.8293, 0.0087, 0.5731], ["O", 0.4223, 0.638, 0.5825], ["Si", 0.827, 0.4179, 0.4974], ["Al", 0.0731, 0.3543, 0.9267], ["O", 0.2498, 0.1988, 0.4686], ["Al", 0.5674, 0.9636, 0.7234], ["O", 0.8428, 0.2843, 0.8115], ["O", 0.0835, 0.3121, 0.812], ["O", 0.5365, 0.4837, 0.7367], ["O", 0.7225, 0.0102, 0.606], ["Al", 0.1225, 0.3418, 0.6382], ["O", 0.8907, 0.3671, 0.9944], ["O", 0.2916, 0.1446, 0.7169], ["O", 0.7643, 0.3119, 0.4698], ["O", 0.0726, 0.1556, 0.5202], ["O", 0.999, 0.2697, 0.8895], ["O", 0.6348, 0.5476, 0.8763], ["O", 0.1861, 0.6249, 0.7012], ["O", 0.2052, 0.3595, 0.8961], ["O", 0.2107, 0.0088, 0.9504], ["Al", 0.9209, 0.7447, 0.8426], ["O", 0.0003, 0.1937, 0.7501], ["O", 0.9305, 0.4336, 0.7599], ["O", 0.0025, 0.3027, 0.6699], ["O", 0.0848, 0.0611, 0.6727], ["Al", 0.1356, 0.6154, 0.9332], ["O", 0.7359, 0.0366, 0.9537], ["O", 0.4823, 0.7272, 0.867], ["Al", 0.074, 0.9243, 0.6995], ["Si", 0.6733, 0.1542, 0.934], ["O", 0.4302, 0.5122, 0.8304], ["O", 0.2924, 0.7756, 0.4671], ["Si", 0.4346, 0.6579, 0.8266], ["O", 0.1187, 0.6157, 0.4426], ["O", 0.3835, 0.3909, 0.4429], ["Al", 0.8333, 0.8627, 0.4965], ["Si", 0.6959, 0.3893, 0.6366], ["O", 0.9579, 0.5809, 0.6722], ["O", 0.0117, 0.5058, 0.9242], ["Si", 0.8191, 0.9714, 0.7198], ["Al", 0.8454, 0.2605, 0.8747], ["O", 0.0698, 0.7088, 0.9681], ["Si", 0.4773, 0.7636, 0.567], ["O", 0.9432, 0.7815, 0.5197]]}, "structure_after_r2scan": {"lattice_angstrom": [[11.106, 0.0, 0.0], [0.0, 11.106, 0.0], [0.0, 0.0, 32.76]], "sites_fractional": [["Si", 0.9834, 0.9787, 0.4189], ["Ge", 0.2778, 0.2747, 0.4224], ["Si", 0.0166, 0.5159, 0.428], ["Ge", 0.2237, 0.724, 0.4217], ["Si", 0.5236, 0.0232, 0.4264], ["Ge", 0.7234, 0.2393, 0.4223], ["Si", 0.4758, 0.4875, 0.4238], ["Ge", 0.7656, 0.779, 0.4176], ["Si", 0.1191, 0.3766, 0.3845], ["Ge", 0.3838, 0.1253, 0.3822], ["Si", 0.1141, 0.8647, 0.3791], ["Ge", 0.3727, 0.6219, 0.3802], ["Si", 0.611, 0.3766, 0.3813], ["Ge", 0.8764, 0.1298, 0.3828], ["Si", 0.6154, 0.8839, 0.3805], ["Ge", 0.8806, 0.6209, 0.3832], ["Si", 0.0038, 0.2507, 0.3402], ["Ge", 0.2462, 0.9992, 0.3407], ["Si", 0.9976, 0.7437, 0.3372], ["Ge", 0.2429, 0.4971, 0.3388], ["Si", 0.5014, 0.2487, 0.3377], ["Ge", 0.7482, 0.0035, 0.3388], ["Si", 0.5001, 0.7487, 0.3394], ["Ge", 0.7442, 0.499, 0.3404], ["Si", 0.1223, 0.125, 0.2966], ["Ge", 0.3778, 0.375, 0.2966], ["Si", 0.1223, 0.625, 0.2966], ["Ge", 0.3778, 0.875, 0.2966], ["Si", 0.6223, 0.125, 0.2966], ["Ge", 0.8778, 0.375, 0.2966], ["Si", 0.6223, 0.625, 0.2966], ["Ge", 0.8778, 0.875, 0.2966], ["Si", 0.0027, 0.0, 0.2543], ["Ge", 0.2472, 0.25, 0.2543], ["Si", 0.0027, 0.5, 0.2543], ["Ge", 0.2472, 0.75, 0.2543], ["Si", 0.5027, 0.0, 0.2543], ["Ge", 0.7472, 0.25, 0.2543], ["Si", 0.5027, 0.5, 0.2543], ["Ge", 0.7472, 0.75, 0.2543], ["Si", 0.1223, 0.375, 0.2119], ["Ge", 0.3778, 0.125, 0.2119], ["Si", 0.1223, 0.875, 0.2119], ["Ge", 0.3778, 0.625, 0.2119], ["Si", 0.6223, 0.375, 0.2119], ["Ge", 0.8778, 0.125, 0.2119], ["Si", 0.6223, 0.875, 0.2119], ["Ge", 0.8778, 0.625, 0.2119], ["Si", 0.0027, 0.25, 0.1695], ["Ge", 0.2472, 0.0, 0.1695], ["Si", 0.0027, 0.75, 0.1695], ["Ge", 0.2472, 0.5, 0.1695], ["Si", 0.5027, 0.25, 0.1695], ["Ge", 0.7472, 0.0, 0.1695], ["Si", 0.5027, 0.75, 0.1695], ["Ge", 0.7472, 0.5, 0.1695], ["Si", 0.1223, 0.125, 0.1271], ["Ge", 0.3778, 0.375, 0.1271], ["Si", 0.1223, 0.625, 0.1271], ["Ge", 0.3778, 0.875, 0.1271], ["Si", 0.6223, 0.125, 0.1271], ["Ge", 0.8778, 0.375, 0.1271], ["Si", 0.6223, 0.625, 0.1271], ["Ge", 0.8778, 0.875, 0.1271], ["Si", 0.006, 0.0009, 0.0854], ["Ge", 0.2532, 0.2412, 0.086], ["Si", 0.0023, 0.5058, 0.0868], ["Ge", 0.2494, 0.7448, 0.0836], ["Si", 0.5043, 0.0002, 0.083], ["Ge", 0.7475, 0.2474, 0.0828], ["Si", 0.5052, 0.5027, 0.0846], ["Ge", 0.7453, 0.7484, 0.084], ["Si", 0.1258, 0.3748, 0.0502], ["Ge", 0.3774, 0.1215, 0.039], ["Si", 0.1241, 0.8756, 0.0434], ["Ge", 0.3911, 0.6293, 0.0394], ["Si", 0.6205, 0.3798, 0.0409], ["Ge", 0.8867, 0.123, 0.0412], ["Si", 0.6227, 0.8727, 0.0397], ["Ge", 0.8847, 0.6309, 0.0426], ["Si", 0.9952, 0.277, 0.007], ["Ge", 0.2648, 0.9713, 0.9969], ["Si", 0.9867, 0.776, 0.0015], ["Ge", 0.2726, 0.4707, 0.0071], ["Si", 0.4844, 0.2682, 0.0006], ["Ge", 0.7762, 0.9765, 0.0004], ["Si", 0.4883, 0.7724, 0.9938], ["Ge", 0.7801, 0.4819, 0.0016], ["O", 0.6276, 0.1183, 0.4393], ["O", 0.7494, 0.2611, 0.92], ["O", 0.945, 0.958, 0.7367], ["Al", 0.2875, 0.0426, 0.8381], ["Al", 0.3262, 0.2584, 0.6905], ["O", 0.5777, 0.1109, 0.8962], ["Si", 0.1998, 0.7606, 0.8521], ["O", 0.5662, 0.204, 0.9671], ["O", 0.8911, 0.1396, 0.58], ["O", 0.7808, 0.9806, 0.5264], ["Al", 0.6871, 0.318, 0.7972], ["Si", 0.6004, 0.5705, 0.764], ["Al", 0.4778, 0.9019, 0.6469], ["O", 0.9168, 0.6717, 0.5911], ["O", 0.6976, 0.2346, 0.6279], ["O", 0.561, 0.7985, 0.6946], ["Al", 0.3335, 0.399, 0.9234], ["O", 0.3889, 0.5552, 0.6665], ["O", 0.2206, 0.4998, 0.9554], ["O", 0.8823, 0.8642, 0.9842], ["O", 0.2347, 0.906, 0.8634], ["O", 0.5688, 0.4379, 0.6141], ["O", 0.8178, 0.0778, 0.6867], ["O", 0.52, 0.8192, 0.6057], ["Si", 0.8631, 0.5286, 0.911], ["O", 0.6797, 0.4845, 0.7972], ["O", 0.8111, 0.4298, 0.6152], ["O", 0.4171, 0.952, 0.7481], ["O", 0.5608, 0.7246, 0.5296], ["O", 0.9464, 0.4581, 0.466], ["O", 0.8177, 0.1055, 0.8649], ["O", 0.7741, 0.5326, 0.9495], ["O", 0.7928, 0.8337, 0.6946], ["O", 0.0809, 0.2583, 0.9677], ["O", 0.8404, 0.8757, 0.8431], ["O", 0.4264, 0.1103, 0.8367], ["Al", 0.4534, 0.5371, 0.6202], ["O", 0.5234, 0.6737, 0.7864], ["Al", 0.6334, 0.6375, 0.4929], ["O", 0.3794, 0.8635, 0.983], ["O", 0.8464, 0.6337, 0.8086], ["O", 0.0548, 0.785, 0.6713], ["O", 0.1643, 0.9377, 0.739], ["O", 0.7188, 0.6458, 0.6525], ["O", 0.2347, 0.9872, 0.5102], ["O", 0.7417, 0.5304, 0.501], ["O", 0.4319, 0.3029, 0.8899], ["Al", 0.0532, 0.1431, 0.5715], ["Si", 0.2559, 0.506, 0.6791], ["O", 0.9772, 0.678, 0.7375], ["Al", 0.6919, 0.0905, 0.648], ["O", 0.5675, 0.0158, 0.6731], ["O", 0.4373, 0.5122, 0.9126], ["O", 0.9271, 0.9129, 0.5855], ["O", 0.1953, 0.1262, 0.871], ["Si", 0.0419, 0.6551, 0.6935], ["Al", 0.5262, 0.6435, 0.9067], ["O", 0.8685, 0.3604, 0.5361], ["Al", 0.1448, 0.9998, 0.9017], ["O", 0.1666, 0.0428, 0.5909], ["O", 0.1211, 0.7966, 0.5682], ["O", 0.295, 0.7165, 0.8172], ["Al", 0.5069, 0.4384, 0.8669], ["Al", 0.8885, 0.3109, 0.5844], ["O", 0.684, 0.399, 0.6847], ["O", 0.8758, 0.8962, 0.4423], ["Al", 0.7551, 0.5514, 0.8436], ["Al", 0.1249, 0.2623, 0.8581], ["O", 0.7098, 0.6364, 0.7353], ["O", 0.0772, 0.0314, 0.4516], ["O", 0.0659, 0.7531, 0.8349], ["Si", 0.5778, 0.3522, 0.7152], ["Si", 0.909, 0.9973, 0.8564], ["Al", 0.9676, 0.1592, 0.6928], ["Al", 0.8803, 0.5791, 0.759], ["O", 0.8304, 0.4333, 0.8733], ["O", 0.2624, 0.3885, 0.7083], ["O", 0.463, 0.9641, 0.466], ["O", 0.9961, 0.9701, 0.8957], ["O", 0.538, 0.573, 0.4566], ["Al", 0.855, 0.588, 0.6297], ["O", 0.3642, 0.8474, 0.5468], ["O", 0.0501, 0.2923, 0.5903], ["Si", 0.5045, 0.1947, 0.8654], ["Al", 0.217, 0.0622, 0.6437], ["O", 0.3745, 0.353, 0.9782], ["O", 0.3309, 0.9543, 0.6466], ["O", 0.7187, 0.7626, 0.4703], ["Si", 0.9761, 0.7822, 0.5669], ["Si", 0.1556, 0.0951, 0.4874], ["O", 0.2297, 0.0677, 0.7891], ["O", 0.2047, 0.6826, 0.8938], ["Al", 0.2167, 0.9138, 0.5614], ["O", 0.242, 0.2203, 0.6448], ["O", 0.6378, 0.2712, 0.7509], ["Si", 0.6924, 0.7261, 0.6915], ["O", 0.0009, 0.0371, 0.8196], ["Al", 0.3546, 0.8876, 0.4928], ["O", 0.1911, 0.4639, 0.637], ["Al", 0.0574, 0.0408, 0.7722], ["Si", 0.9599, 0.3046, 0.7816], ["Si", 0.2895, 0.0176, 0.7457], ["O", 0.5468, 0.7124, 0.954], ["O", 0.5906, 0.2975, 0.8406], ["O", 0.4806, 0.2784, 0.6898], ["O", 0.6907, 0.974, 0.7476], ["O", 0.8532, 0.6504, 0.8839], ["Si", 0.8204, 0.0062, 0.5732], ["O", 0.41, 0.6254, 0.5809], ["Si", 0.8275, 0.4171, 0.494], ["Al", 0.0685, 0.3534, 0.9266], ["O", 0.2428, 0.1957, 0.4683], ["Al", 0.5548, 0.9431, 0.7235], ["O", 0.8369, 0.2803, 0.8112], ["O", 0.0776, 0.3061, 0.8103], ["O", 0.5271, 0.4761, 0.7371], ["O", 0.7144, 0.0014, 0.6061], ["Al", 0.1178, 0.3277, 0.6378], ["O", 0.8892, 0.3672, 0.9921], ["O", 0.2885, 0.1235, 0.7136], ["O", 0.763, 0.3091, 0.468], ["O", 0.0647, 0.1441, 0.52], ["O", 0.9938, 0.2709, 0.8887], ["O", 0.6269, 0.5483, 0.8754], ["O", 0.1777, 0.6081, 0.7018], ["O", 0.2002, 0.3592, 0.8954], ["O", 0.208, 0.007, 0.9492], ["Al", 0.9139, 0.7418, 0.8423], ["O", 0.9896, 0.1855, 0.7491], ["O", 0.9221, 0.4273, 0.7587], ["O", 0.9941, 0.2865, 0.6672], ["O", 0.0737, 0.0466, 0.6725], ["Al", 0.1289, 0.6152, 0.9327], ["O", 0.7262, 0.0345, 0.9534], ["O", 0.4747, 0.7263, 0.8656], ["Al", 0.0609, 0.9094, 0.6996], ["Si", 0.6647, 0.1525, 0.9336], ["O", 0.4221, 0.5103, 0.8295], ["O", 0.289, 0.7745, 0.4662], ["Si", 0.4269, 0.6559, 0.8255], ["O", 0.1188, 0.6126, 0.4405], ["O", 0.3797, 0.3882, 0.4412], ["Al", 0.8253, 0.8614, 0.4962], ["Si", 0.683, 0.3767, 0.6357], ["O", 0.9565, 0.5653, 0.6686], ["O", 0.0058, 0.5044, 0.9239], ["Si", 0.8065, 0.9598, 0.7192], ["Al", 0.8401, 0.2579, 0.8749], ["O", 0.0636, 0.7116, 0.9664], ["Si", 0.4682, 0.7505, 0.5661], ["O", 0.9335, 0.7787, 0.5195]]}, "definitions": "The barrier for holes is the channel's valence edge less the insulator's, and that for electrons is the insulator's conduction edge less the channel's. By our own rule, the glass's valence edge passes over one filled level for every 20 anions, which in oxides usually puts it 0.2 to 0.7 eV under the highest, and with nitrogen can put it further. Its conduction edge passes over up to as many empty levels that are spread over fewer than ten atoms.", "run_times": ["r²SCAN and HSE06 on the channel's crystal in our DFT code (8 atoms): 40 s on 16 vCPUs (AMD EPYC).", "melt, quench and vibrations of the glass with PET-MAD, 6 runs (116 atoms): 2,317 to 2,415 s each on 4 vCPUs (AMD EPYC).", "r²SCAN relaxation of the glass in our DFT code, 6 runs (116 atoms): 118 to 211 s each on 16 vCPUs (AMD EPYC, Intel Xeon).", "levels of the glass in our DFT code, once with HSE06 and twice with dielectric-dependent PBE0, 6 runs (116 atoms): 167 to 314 s each on 16 vCPUs (AMD EPYC, Intel Xeon).", "melt and quench of the insulator on the channel with PET-MAD, 10 runs (239 atoms): 990 to 1,347 s each on 16 vCPUs (AMD EPYC).", "r²SCAN relaxation of the stack in our DFT code, 10 runs (239 atoms): 164 to 600 s each on 16 vCPUs (AMD EPYC, Intel Xeon)."]}